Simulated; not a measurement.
{"formula": "K4NaHg3F12", "space_group": "Im-3m", "property": "band gap", "method": {"name": "HSE06, without phonons or spin–orbit coupling", "program": "dft", "known_error": "In our tests HSE06 and r²SCAN disagreed on which magnets are half-metals, as on Co₂MnSi and Co₂FeSi, and we have no test of one spin's gap against measurement."}, "notes": ["HSE06 exaggerates a metal's splitting of the spins, and can make a half-metal of one that really has no such gap, or no moments.", "The calculation keeps the crystal's symmetry, so it could miss a gap that needs orbitals or charges to order, or atoms to pair.", "The remaining notes are on the crystal's structure and ground state.", "Without a U, r²SCAN can turn an insulating oxide or halide with moments into a metal.", "r²SCAN can give a metal moments that are too large, or that the real one lacks, and can choose the wrong order."], "caution": "The crystal's structure or ground state is in some doubt; see the notes after the results.", "values": {"band_gap_eV": 0.0, "gap_of_one_spin_eV": 3.79, "sizes_of_the_largest_moments_within_atomic_spheres_μB": {"Hg": 0.12}}, "structure": {"cell": {"a": 8.882}, "sites": [["K", "8c", 0.25, 0.25, 0.25], ["Na", "2a", 0, 0, 0], ["Hg", "6b", 0, 0.5, 0.5], ["F", "12d", 0.25, 0, 0.5], ["F", "12e", 0.2546, 0, 0]], "relaxed_in": "r²SCAN", "starting_structure": "a calculated one from the Alexandria database"}, "ground_state": {"method": "r²SCAN", "program": "dft", "energy_above_hull_meV_per_atom": 36, "band_gap_eV": 0.0, "band_gap_with_spin_orbit_eV": 0.0, "magnetic_order": "ferromagnetic"}, "notes_on_the_results": {"notes": ["It is a half-metal in HSE06: the majority spin has a gap of 3.79 eV, with the Fermi level about 0.3 eV above the gap's lower edge.", "In r²SCAN it isn't a half-metal.", "The remaining notes are on the crystal's structure and ground state.", "The ground state's Fermi level lies about 0.3 eV below a gap of about 2.2 eV, with 1 hole between them for every 20 atoms. A functional without exact exchange, or a high symmetry, can spread out a carrier that the real crystal traps.", "Spin–orbit coupling takes the ground state's density of states at the Fermi level from 0.26 to 0.43 per eV per atom."]}, "run_times": {"this_property": ["HSE06 single point with band energies (20 atoms, 4×4×4 k-mesh, bands at 3 k-points, spin-polarised): 2.8 min on 16 vCPUs (Intel Xeon)."]}}